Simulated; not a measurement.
{"formula": "GaP", "space_group": "P6_3mc", "property": "surface energy and band edges", "of": {"face": "(1 0 -1 0)", "termination": "GaP, with GaP at 1.11 Å beneath it as cut"}, "method": {"name": "r²SCAN on a slab, with HSE06 for the band edges that are marked so", "program": "dft", "known_error": "In our tests on ten faces, ionisation energies were on average 0.4 eV off in HSE06 and 0.8 in r²SCAN, and up to 1.1 and 1.7 too low (MgO), and seven faces' affinities 0.3 and 0.4 eV off on average, and up to 0.9 and 1.2; the surface energy is untested."}, "notes": ["The band edges are the crystal's own, and leave out the face's states in the gap.", "The cut breaks 8.2 Ga–P (2.36 Å) bonds per nm², for the two new faces together.", "The slab is bare and stoichiometric. A learned potential (PET-OMat) chose its cut and starting positions, from which r²SCAN relaxed it, with its middle held. A reconstruction may have been missed.", "The remaining notes are on the crystal's structure and ground state.", "The gap in r²SCAN is typically 20 to 30% too narrow, by our tests."], "values": {"surface_energy_J_per_m2": 0.78, "ionisation_energy_eV": 5.38, "electron_affinity_eV": 3.65, "ionisation_energy_hse06_eV": 5.61, "electron_affinity_hse06_eV": 3.44, "gap_at_face_eV": 1.6, "empty_surface_states_below_conduction_bottom_eV": 0.13, "tensile_surface_stress_averaged_over_directions_N_per_m": 0.4, "outer_atoms_move_out_from_slab_middle_A": {"Ga": -0.48, "P": 0.19}}, "measured": ["Measured on GaP (F-43m): electron affinity 4 eV (300 K).", "Measured on GaP (F-43m): electron affinity 3.7 eV.", "Measured on GaP (F-43m): ionisation energy 6.01 eV.", "Measured on GaP (F-43m): ionisation energy 6 eV (approximate).", "Measured on GaP (F-43m): surface energy 2.6 J/m² (single crystal, (100) face, indentation bend fracture)."], "structure": {"cell": {"a": 3.844, "c": 6.334}, "sites": [["Ga", "2b", "1/3", "2/3", 0], ["P", "2b", "1/3", "2/3", 0.3739]], "relaxed_in": "r²SCAN", "starting_structure": "a calculated one from the Open Quantum Materials Database", "slab": {"atoms": 28, "thickness_A": 23.3, "surface_cell": {"a": 3.84, "b": 6.33, "gamma": 90.0}}}, "ground_state": {"method": "r²SCAN", "program": "dft", "energy_above_hull_meV_per_atom": 10, "magnetic_order": "none"}, "notes_on_the_results": {"notes": ["The remaining notes are on the crystal's structure and ground state.", "The crystal lies 10 meV per atom above another structure of this formula, a measured one (COD 9008846) in space group F-43m."]}, "run_times": {"this_property": ["The learned potential PET-OMat, first guess at the structure, which DFT may not use (4 atoms): 7 s on 4 vCPUs (Intel Xeon).", "The learned potential PET-OMat, screening and relaxations of candidate slabs, 3 runs (at most 128 atoms): from 23 s (1 face) to 2.8 min (12 faces) on 16 vCPUs, summing to 4.0 min.", "r²SCAN relaxation in a fixed cell, 2 runs (cell with vacuum, 4 steps): 17 s (20 atoms, 15 k-points) and 56 s (36 atoms, 6 k-points) on 4 vCPUs (Intel Xeon).", "r²SCAN relaxation in a fixed cell, 4 runs (cell with vacuum): from 14 s (28 atoms, 9 k-points, 4 steps) to 26 s (52 atoms, 6 k-points, 4 steps) on 16 vCPUs (AMD EPYC), summing to 78 s.", "r²SCAN single point, 10 runs: from 4 s (4 atoms, 160 k-points) to 42 s (36 atoms, 8 k-points, cell with vacuum) on 4 vCPUs, summing to 3.6 min.", "r²SCAN single point, 2 runs (cell with vacuum): 21 s (40 atoms, 16 k-points) and 23 s (52 atoms, 8 k-points) on 16 vCPUs (AMD EPYC).", "r²SCAN single point with band energies, 3 runs (cell with vacuum): from 34 s (28 atoms, 24 k-points, bands at 26 k-points) to 45 s (52 atoms, 8 k-points, bands at 14 k-points) on 16 vCPUs (AMD EPYC), summing to 2.0 min.", "r²SCAN single point with band energies (4 atoms, 144 k-points, bands at 1 k-point): 4 s on 4 vCPUs (AMD EPYC).", "HSE06 single point with band energies (4 atoms, 144 k-points, bands at 2 k-points): 6 s on 16 vCPUs (AMD EPYC).", "HSE06 single point, 3 runs (cell with vacuum): from 2.0 min (20 atoms, 8 k-points) to 9.3 min (36 atoms, 4 k-points) on 16 vCPUs (AMD EPYC), summing to 14 min.", "Together these used 6.2 vCPU-hours.", "These runs were for 3 cuts of its faces together."]}}